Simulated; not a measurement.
{"formula": "Na2LiBi", "space_group": "P6_3/mmc", "property": "effective masses", "method": {"name": "r²SCAN+rVV10 without spin–orbit coupling or phonons, as the bare bands' conductivity masses, averaged over each edge's carriers at 300 K", "program": "The DFT code and BoltzTraP2 26.3.1", "known_error": "In our tests on two lead chalcogenides, of whose gaps spin–orbit coupling takes much, masses without it were about four times the measured ones or more."}, "notes": ["A carrier's mass is the harmonic mean over directions.", "The distance to the next band is the least at one k-point, among the states within 0.1 eV of the edge.", "Spin–orbit coupling splits a degenerate valence top, and can make the holes' density-of-states mass lighter.", "The remaining notes are on the crystal's structure and ground state.", "Without spin–orbit coupling, the gap in r²SCAN+rVV10 of a compound of Pb, Bi or Po can be far wider than the real one, as it is in PbTe and Bi₂Te₃.", "With spin–orbit coupling a gap in r²SCAN+rVV10 is usually too narrow, so it needn't be nearer the real one than the gap without."], "caution": "Some of these results are doubtful; see the notes after them.", "values": {"electron_mass_mₑ": 0.09, "electron_masses_by_direction_mₑ": {"in the ab plane": 0.087, "along c": 0.096}, "electron_density_of_states_mass_mₑ": 0.082, "effective_density_of_conduction_states_at_300_K_per_cm3": 5.9e+17, "conduction_bottom_at": "Γ", "distance_to_the_next_conduction_band_eV": 1.92, "hole_mass_mₑ": 0.84, "hole_masses_by_direction_mₑ": {"in the ab plane": 0.58, "along c": 7.7}, "hole_density_of_states_mass_mₑ": 2.3, "effective_density_of_valence_states_at_300_K_per_cm3": 8.8e+19, "valence_top_at": "Γ", "distance_to_the_next_valence_band_eV": 0.0}, "structure": {"cell": {"a": 5.052, "c": 9.711}, "sites": [["Na", "4f", "1/3", "2/3", 0.586], ["Li", "2b", 0, 0, 0.25], ["Bi", "2c", "1/3", "2/3", 0.25]], "relaxed_in": "r²SCAN+rVV10", "starting_structure": "a calculated one, made by putting other elements into a structure from the Materials Project or the Crystallography Open Database and relaxing it with the learned potential PET-OMat"}, "ground_state": {"method": "r²SCAN+rVV10", "program": "dft", "energy_above_hull_meV_per_atom": 1, "magnetic_order": "none"}, "notes_on_the_results": {"notes": ["Spin–orbit coupling, which is left out, takes much of HSE06's gap, so the real masses may be far from these, and even several times lighter.", "Two bands meet at the valence top, to within 5 meV.", "With spin–orbit coupling HSE06 leaves little or no gap, so the real crystal may be a semimetal without these band edges."]}, "run_times": {"this_property": ["r²SCAN+rVV10 single point with band energies, 4 runs (8 atoms, 144 k-points): from 5 s (bands at 30 k-points) to 22 s (bands at 75 k-points) on 4 vCPUs, summing to 49 s.", "r²SCAN+rVV10 single point with band energies, 2 runs (8 atoms, 144 k-points, bands at 320 k-points): 10 to 17 s each on 16 vCPUs (Intel Xeon).", "BoltzTraP2, band interpolation and Boltzmann transport (8 atoms, 5 bands, 198 irreducible k-points): 21 s on 4 vCPUs (AMD EPYC).", "Together these used 12 vCPU-minutes."]}}